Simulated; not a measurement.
{"formula": "Ni4Rh3Ir", "space_group": "C2/m", "property": "electric field gradients and quadrupole couplings", "method": {"name": "r²SCAN", "program": "our DFT code", "known_error": "These runs use our DFT code's usual PAW data, as the ground state did."}, "notes": ["The gradients are for atoms at rest. Vzz is the tensor's principal value of largest size. A coupling is the size of eQVzz/h, for the isotope's tabulated quadrupole moment Q (Stone, IAEA, INDC(NDS)-0833, 2021). A site's number counts its element's sites in the structure's order.", "Spin–orbit coupling is left out, which can move the gradients at and beside Ir. In our tests it moved some heavy elements' by next to nothing, and Bi's in Bi₂Se₃ by over half.", "The gradients are those of the magnetic state, whose order, uneven filling of the orbitals or slight distortion can give a site a gradient or an asymmetry that the structure's symmetry forbids. Where it makes a site's atoms differ, the largest is given. An NQR line leaves out the hyperfine field of that order, which would split it.", "The remaining notes are on the crystal's structure and ground state.", "The magnetic orders were compared without spin–orbit coupling, which is strong on Rh and Ir, and can change which is lowest.", "r²SCAN can give a metal moments that are too large, or that the real one lacks, and can choose the wrong order."], "caution": "Some of these results are doubtful; see the notes after them.", "values": {"sites": {"Ni1": {"Vzz_1e21_V_per_m2": -2.82, "asymmetry": 0.04, "isotope": "61Ni", "quadrupole_coupling_size_MHz": 11.0, "highest_NQR_line_MHz": 5.52}, "Ni2": {"Vzz_1e21_V_per_m2": -2.89, "asymmetry": 0.07, "isotope": "61Ni", "quadrupole_coupling_size_MHz": 11.3, "highest_NQR_line_MHz": 5.66}, "Rh1": {"Vzz_1e21_V_per_m2": -0.38, "asymmetry": 0.8}, "Rh2": {"Vzz_1e21_V_per_m2": -0.13, "asymmetry": 0.1}, "Ir": {"Vzz_1e21_V_per_m2": 0.46, "asymmetry": 0.57, "Vzz_axis": "along b", "isotope": "191Ir", "quadrupole_coupling_size_MHz": 9.04, "highest_NQR_line_MHz": 4.76}}}, "structure": {"cell": {"a": 8.173, "b": 3.708, "c": 7.405, "beta": 116.95}, "sites": [["Ni", "4i", 0.2497, 0, 0.3758], ["Ni", "4i", 0.2503, 0, 0.8744], ["Rh", "2a", 0, 0, 0], ["Rh", "4i", 0.4977, 0, 0.2493], ["Ir", "2c", 0, 0, 0.5]], "relaxed_in": "r²SCAN", "starting_structure": "a calculated one from the Alexandria database"}, "ground_state": {"method": "r²SCAN", "program": "our DFT code", "energy_above_hull_meV_per_atom": 62, "magnetic_order": "ferromagnetic", "kind_of_order_is_decided_in_this_method": false}, "notes_on_the_results": {"notes": ["At Ir, a coarser mesh of k-points changes the gradient by 21%.", "By Löwdin's projections in our DFT code, Ir's d orbitals hold 8.01 electrons, and dxy + dx²−y² − (dxz + dyz)/2 − dz² is +0.06, with z along the axis of Vzz. These counts move charge from anions to cations, so they compare only between sites with like neighbours, and to about 0.03 electron. A positive imbalance makes Vzz more positive, but uneven p orbitals, which aren't counted, often outweigh it.", "The gradient at Ir is less sure than the known error says.", "The gradient at Ni1 and Ni2 is less sure than the known error says. In our repeats of gradients over 0.3 × 10²¹ V/m² that passed our other checks, our DFT code's and VASP's sizes differed by over a quarter at 17 of 48 sites of Ni, against 4% of the sites of most other elements.", "At Ni1, Ni2, Rh1 and Rh2, a coarser mesh of k-points may change the gradient by up to a quarter, or by 0.04 × 10²¹ V/m² where it is small.", "The remaining notes are on the crystal's structure and ground state.", "The magnetic order is undecided, since the lowest states are too close to rank with confidence."]}, "run_times": {"this_property": ["Our DFT code, r²SCAN single point with electric field gradients (8 atoms, 4,320 k-points, spin-polarised): 3.3 min on 16 vCPUs (Intel Xeon).", "Our DFT code, r²SCAN single point with electric field gradients on a coarser k-mesh as a check (8 atoms, 1,944 k-points, spin-polarised): 84 s on 16 vCPUs (Intel Xeon).", "Our DFT code, r²SCAN single point (8 atoms, 980 k-points, spin-polarised): 64 s on 16 vCPUs (AMD EPYC).", "Together these used 93 vCPU-minutes."]}}